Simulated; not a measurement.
{"formula": "Fe5O3F7", "space_group": "C2", "property": "magnetic ground state among collinear orders", "method": {"name": "r²SCAN+U (U = 2.5 eV on Fe)", "program": "dft", "known_error": "On oxides and halides with a U in our tests, it told rightly whether a magnet has a net moment or is an antiferromagnet in 158 of 184, missed measured ordered moments by 0.3 μB on average, and gave an order to 10 of 11 that really have none. Its competing phases and elements may have used any of our builds. Put on one zero, their energies agreed within 0.13 meV per atom in nine of ten, but about one magnetic run in fifty ended in another state."}, "notes": ["The moments are spins alone, and a site's is that within a sphere whose radius is about 0.4 of its atom's shortest bond.", "A label such as Fe1 counts that element's sites, in the structure's order.", "In our tests on five chlorides and bromides, the gap in r²SCAN with a U was up to 1.5 eV too narrow. We have tested no fluoride, whose gap may be several eV too narrow."], "caution": "Some of these results are doubtful; see the notes after them.", "structure": {"cell": {"a": 6.592, "b": 6.731, "c": 15.509, "beta": 90.25}, "sites": [["Fe", "2a", 0, 0, 0], ["Fe", "2b", 0, 0.526, 0.5], ["Fe", "4c", 0.0014, 0.0028, 0.8005], ["Fe", "4c", 0.0011, 0.976, 0.394], ["Fe", "4c", 0.0358, 0.5087, 0.6937], ["Fe", "4c", 0.0366, 0.4998, 0.1014], ["O", "4c", 0.0061, 0.6874, 0.5999], ["O", "4c", 0.173, 0.0008, 0.9007], ["O", "4c", 0.1889, 1.0003, 0.2901], ["F", "2a", 0, 0.2955, 0], ["F", "2a", 0, 0.7048, 0], ["F", "4c", 0.0048, 0.3015, 0.7941], ["F", "4c", 0.0045, 0.7014, 0.7955], ["F", "4c", 0.0073, 0.2972, 0.5993], ["F", "4c", 0.203, 0.9912, 0.501], ["F", "4c", 0.2148, 0.001, 0.0991], ["F", "4c", 0.2204, 0.9984, 0.71]], "relaxed_in": "r²SCAN+U (U = 2.5 eV on Fe)", "starting_structure": "a calculated one from the Materials Project"}, "values": {"magnetic_order": "ferrimagnetic", "kind_of_order_is_decided_in_this_method": true, "net_moment_μB_per_formula_unit": 0.0, "site_moments_μB": {"Fe1": 3.97, "Fe2": -3.91, "Fe3": 3.91, "Fe4": 3.35, "Fe5": -3.82, "Fe6": -3.32, "O1": -0.26, "O2": 0.2, "F5": -0.07, "F7": 0.08, "F8": 0.05}, "list_of_orders": [{"order": "the ground state's order (spins opposed in none of the Fe2–Fe5 pairs at 3.03 Å, all of the Fe4–Fe5 pairs at 3.36 Å, all of the Fe3–Fe5 pairs at 3.52 Å, all of the Fe1–Fe6 pairs at 3.74 Å, all of the Fe3–Fe5 pairs at 3.74 Å and none of the Fe2–Fe6 pairs at 6.21 Å)", "energy_meV_per_magnetic_atom": -120}, {"order": "spins opposed in all of the Fe2–Fe5 pairs at 3.03 Å, all of the Fe4–Fe5 pairs at 3.36 Å, all of the Fe3–Fe5 pairs at 3.52 Å, all of the Fe1–Fe6 pairs at 3.74 Å, all of the Fe3–Fe5 pairs at 3.74 Å and all of the Fe2–Fe6 pairs at 6.21 Å", "energy_meV_per_magnetic_atom": -116}, {"order": "spins opposed in all of the Fe2–Fe5 pairs at 3.03 Å, half of the Fe4–Fe5 pairs at 3.36 Å, all of the Fe3–Fe5 pairs at 3.52 Å, all of the Fe1–Fe6 pairs at 3.74 Å, all of the Fe3–Fe5 pairs at 3.74 Å and all of the Fe2–Fe6 pairs at 6.21 Å", "energy_meV_per_magnetic_atom": -115}, {"order": "parallel spins", "energy_meV_per_magnetic_atom": 0}]}, "ground_state": {"method": "r²SCAN+U", "program": "dft", "energy_above_hull_meV_per_atom": 43}, "notes_on_the_results": {"notes": ["By their coarse meshes of k-points, the list's energies can be several meV off.", "Spins are parallel out to 3.29 Å, and opposed in all of the Fe4–Fe5 pairs at 3.35 Å and in all of the Fe3–Fe6 pairs at 3.40 Å. The pairs that F bridges at over 140° are Fe–F–Fe at 3.90 Å (143°), all opposed.", "This is the lowest state found from 92 collinear starts. The list's distances and energies, per Fe, are from rougher runs with fewer k-points, on the structure relaxed from parallel spins. With the two compared states relaxed and with the full k-points, this state lies 128 meV per Fe below parallel spins. The list leaves out further states, from −115 up.", "The electrons with a U may settle in several states, and this is the lowest that a search found in this cell."]}}